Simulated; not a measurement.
{"formula": "TlBa2YO5", "space_group": "Cmc2_1", "property": "Bader charges", "method": {"name": "r²SCAN, with Bader's analysis of the density", "program": "our DFT code", "known_error": "In our tests on over 100 crystals, our DFT code's and VASP's mean charges of an element differed by 0.01 e in the median, and by about 0.3 e at most, in perchlorates, where our DFT code's match a calculation with all the electrons."}, "notes": ["Sites are numbered by element in the order of the structure's list, and are given only where an element's atoms differ by 0.05 e or more.", "A Bader charge is not an oxidation state: in a salt it's usually smaller, and in an alloy it also counts how the atoms share the space.", "Our own script averages the atoms' charges, and gives any maximum of the density on a bond between two like atoms of a non-metal or metalloid to those atoms.", "The values leave out spin–orbit coupling.", "The remaining notes are on the crystal's structure and ground state.", "The gap in r²SCAN is typically 20 to 30% too narrow, by our tests."], "structure": {"cell": {"a": 3.582, "b": 14.831, "c": 11.49}, "sites": [["Tl", "4a", 0, 0.0209, 0], ["Ba", "4a", 0, 0.3601, 0.1741], ["Ba", "4a", 0, 0.3893, 0.7688], ["Y", "4a", 0, 0.2824, 0.4543], ["O", "4a", 0, 0.0061, 0.6812], ["O", "4a", 0, 0.1327, 0.4639], ["O", "4a", 0, 0.189, 0.0786], ["O", "4a", 0, 0.2202, 0.8257], ["O", "4a", 0, 0.4395, 0.4065]], "relaxed_in": "r²SCAN", "starting_structure": "a calculated one from the Alexandria database"}, "values": {"mean_charges_e": {"Tl": 1.4, "Ba": 1.53, "Y": 2.18, "O": -1.33}, "charges_of_unlike_sites_e": {"O1": -1.24, "O2": -1.36, "O3": -1.43, "O4": -1.45, "O5": -1.17}, "mean_basin_volumes_Å3": {"Tl": 17.9, "Ba": 23.0, "Y": 12.8, "O": 15.2}}, "ground_state": {"method": "r²SCAN", "program": "our DFT code", "energy_above_hull_meV_per_atom": 27, "magnetic_order": "none"}, "run_times": {"this_property": ["Our DFT code, r²SCAN single point with Bader charges (18 atoms, 144 k-points): 65 s on 4 vCPUs (Intel Xeon)."]}}